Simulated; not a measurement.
{"formula": "Mg3ZnTe4", "space_group": "P-43m", "property": "point defect", "of": {"defect": "V on Mg's site"}, "method": {"name": "HSE06 supercell at one k-point, with the atoms held where r²SCAN+rVV10 left them after a search in PBEsol, and corrected for its size", "program": "VASP 6.6.1, with our DFT code for the band gap and the permittivities, and pydefect 0.10.1 for the correction", "known_error": "Twelve levels of V to Ni in five semiconductors, none an oxide or halide, lay 0.2 eV too near the valence band on average and up to 0.75."}, "notes": ["Charges from +3 to −3 were calculated, in a supercell of 48 atoms whose images lie 11.0 Å apart. There, at one k-point, VASP relaxed 34 defect structures with PBEsol, and then, with r²SCAN+rVV10, the best at each charge that the defect held. A relaxation stops, often at its first step in the second functional, once it is predicted to gain under 4 meV more in the first or 8 meV in the second, and that gain is counted. One that runs out of steps may have up to 50 meV left. The size correction (after Kumagai and Oba) uses a static permittivity of 8.0.", "Where V has a partly filled d or f shell, its levels are less sure, since its structures and spins are r²SCAN's, and a hybrid too can misplace such a shell.", "Only the nearest neighbours are listed, so longer bonds may be left out.", "The remaining notes are on the crystal's structure and ground state.", "The gap in r²SCAN+rVV10 is typically 20 to 30% too narrow, by our tests.", "With spin–orbit coupling a gap in r²SCAN+rVV10 is usually too narrow, so it needn't be nearer the real one than the gap without."], "caution": "Some of these results are doubtful; see the notes after them.", "structure": {"cell": {"a": 6.351}, "sites": [["Mg", "3c", 0, 0.5, 0.5], ["Zn", "1a", 0, 0, 0], ["Te", "4e", 0.242, 0.242, 0.242]], "relaxed_in": "r²SCAN+rVV10", "starting_structure": "a calculated one from the Alexandria database"}, "values": {"host_band_gap_eV": 2.82, "stable_charges": [1, 0, -1], "transition_levels": [{"charges": "+1/0", "above_valence_band_eV": 0.96, "below_conduction_band_eV": 1.87}, {"charges": "0/-1", "above_valence_band_eV": 2.81, "below_conduction_band_eV": 0.01}]}, "ground_state": {"method": "r²SCAN+rVV10", "program": "our DFT code", "energy_above_hull_meV_per_atom": 15, "magnetic_order": "none"}, "notes_on_the_results": {"notes": ["VASP then ran HSE06 on four of the defect's structures and on the perfect cell, with the atoms held. Those are the states that were stable in r²SCAN or might become so, and the hybrid hasn't tested any other charge. The valence-band top is the perfect cell's highest level, moved by r²SCAN's step from its k-point to the true top, and the gap of 2.8 eV is HSE06's by our DFT code. These values leave out spin–orbit coupling, which narrows the ground state's gap by 0.26 eV.", "As the Fermi level rises through the gap, the defect's charge goes from +1 to 0, then −1. (+1/0) lies 0.96 eV above the valence-band top and 1.87 eV below the conduction-band bottom. (0/−1) lies 2.81 eV above the valence-band top and 0.01 eV below the conduction-band bottom.", "Counting from the valence-band top, the study from r²SCAN+rVV10's energies, in the same gap, has (+1/0) at 1.21 eV; (0/−1) at 2.72 eV.", "At a charge of +1, with two unpaired electrons and 90% of the atoms' spin on one V, it has 4 Te at 2.68 Å, where Mg had 4 Te at 2.78 Å. At a charge of 0, with three unpaired electrons and 95% of the atoms' spin on one V, it has 4 Te at 2.76 Å, where Mg had 4 Te at 2.78 Å. At a charge of −1, with four unpaired electrons and 94% of the atoms' spin on one V, it has 4 Te at 2.74 to 2.80 Å, where Mg had 4 Te at 2.78 Å.", "The level (0/−1) lies so near the conduction-band bottom that the charge −1 may not be stable. HSE06 often makes so wide a gap too narrow, by a few tenths of an eV or, in the widest, by over 2 eV, so levels may lie further from one edge or both than is given, and one just inside the true gap may be missed."]}, "run_times": {"this_property": ["Our DFT code, r²SCAN single point, 2 runs (8 atoms): 4 s (32 k-points) and 30 s (256 k-points) on 4 vCPUs (Intel Xeon).", "Our DFT code, r²SCAN single point with band energies, 3 runs (8 atoms): from 7 s (32 k-points, bands at 4 k-points) to 11 s (32 k-points, bands at 19 k-points) on 4 vCPUs (Intel Xeon), summing to 25 s.", "Our DFT code, HSE06 single point (8 atoms, 32 k-points): 23 s on 16 vCPUs (Intel Xeon).", "Our DFT code, r²SCAN DFPT Γ-point phonons, permittivity and Born charges with their ground state (8 atoms, 54 k-points, 96-point k-mesh for the field's response in a reduced basis): 14 min on 4 vCPUs (Intel Xeon).", "pydefect, finite-size charge corrections, 39 runs: 2 to 4 s each on 4 vCPUs (Intel Xeon), summing to 92 s.", "Its runs, timed or not, include those on the perfect crystal, and the semilocal search for the defect's structures."]}}